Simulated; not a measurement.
{"fragment": "CoCl", "formula": "CoCl", "covered_by": "Si*, 24 in the cell, or 15.4 a nm²", "face": "CoSi(100)", "about": "Part of a network of reactions for the thermal atomic layer deposition of CoSi on itself. The slab was cut from the crystal at rev-vdW-DF2's lattice (a = 4.419 Å), and is 7.5 Å thick, with its lowest 50% of atoms held and Co and Si outermost. In rev-vdW-DF2 it had the lowest surface energy, by only 1 to 3%, of 29 endings of 6 low-index faces that aren't polar, each in its smallest cell, at chemical potentials midway between those of the film's equilibria with its two neighbouring solids. In rev-vdW-DF2's tests of this slab with Cl, CO and an adatom, a finer k-mesh than the energies' moved an energy of adsorption by up to 0.008 eV (0.5%), a wider cell (where the site was the same) by 0.005 eV (0.3%), and more held layers by 0.01 eV (0.7%), where the percentages are of those energies' mean size. The clean slab has no moment in rev-vdW-DF2, but r²SCAN+rVV10 has a magnetic state that is 20 meV an atom lower, which isn't used.", "method": "Plane-wave PAW DFT in our DFT code. rev-vdW-DF2 made the structures and vibrations, from starts that learned potentials proposed, and r²SCAN+rVV10, optB88-vdW and RPBE are single points on those structures. optB88-vdW is close kin to rev-vdW-DF2, so their agreement shows little. RPBE has no dispersion, so it binds large fragments too weakly, to the slab and to each other. A star marks what is adsorbed. Energies are electronic, with no zero-point energy unless they say so. PET-MAD ran with D3 dispersion. The slab is Co64Si64, with its lowest 64 atoms held, in a cell of 1.56 nm² by 25 Å, with a dipole correction. Its k-mesh is 2×2 shifted for structures and 2×2 shifted for energies, which are extrapolated from a Gaussian smearing of 0.2 eV. Each energy had a search for lower electronic states. rev-vdW-DF2's also tested for a magnet, and the other methods have spin only where it found one. In a bond or a structure the slab's atoms are marked (s) and the layer's (l), and z is from the slab's highest atom under the layer alone. Atoms count as bonded within 1.22 times the sum of their covalent radii plus 0.1 Å, and hollows of different stacking aren't told apart. Wavenumbers are with the slab held still, so by the reduced mass the stretch of a bond to one of its atoms is too low, by up to about half where that atom is much the lighter. The layer is held still too, so the stretch of a heavy atom's bond to one of its light atoms can be several times too low. The layer serves as the surface. Its atoms stay near their places in the lowest arrangement found in which all touch the slab, and none of the slab's moves by over about 1.8 Å. Each energy is taken against that layer alone. Whatever the equation names is added to the whole layer. Whether such a layer would form, or last at a process's temperature, isn't tested here.", "the_layer_alone_in_rev-vdW-DF2": {"copies_by_their_bonds": {"Si to 1 Co and 1 Si": 12, "Si to 1 Co and 2 Si": 6, "Si to 1 Co": 4, "Si to 2 Co and 2 Si": 2}, "contacts_of_bonding_length_between_copies": {"Si–Si": 36}}, "known_errors": ["Against 9 binding energies of H, O and small molecules on Ru, Rh and Ir, derived from measurements, the mean absolute error was 0.33 eV (29% of the mean size) in rev-vdW-DF2, 0.49 (43%) in r²SCAN+rVV10, 0.33 (29%) in optB88-vdW and 0.29 (25%) in RPBE. In rev-vdW-DF2, all of them were too strong. RPBE's error is mostly that of NH₃ and two alkanes, which it binds too weakly or not at all. In rev-vdW-DF2, 7 differences between them of over 0.2 eV (0.61 on average) were 25% off, and 100% had the right sign. So rev-vdW-DF2 missed our pass mark (0.2 eV and 25%, with differences under 50% off and 85% right in sign). Trends between faces are barely tested. No measured case had a halogen, a precursor or a large ligand, or was on Mo or a compound.", "In all 26 whole reactions that were checked against tabulated enthalpies (of metal halides, carbonyls and RuO₄), all four methods put the way from the gaseous precursor to the film too far uphill, by a mean 1.6 to 1.9 eV a molecule (47% to 57% of the mean size). Their spread doesn't show this error, and how it's shared among the steps is unknown.", "That check is of clean faces. Among spectators only two values were checked, water's binding among O on Ru and CO's barrier to burning among O on Rh (with 0.44 of a layer, against the measured 0.5), and the mean absolute error was 0.18 eV (20% of the mean size) in rev-vdW-DF2, 0.33 (37%) in r²SCAN+rVV10, 0.18 (21%) in optB88-vdW and 0.27 (30%) in RPBE. These are too few for a pass.", "A lower arrangement may exist. A fragment that is no step's reactant has seldom had such a start.", "Of 161 random states and tops on covered faces, a search twice as long from another seed found one lower by over 0.1 eV for 29 (18%), by 1.12 eV at most, and only a higher one for 25. It found one for 1 of the 2 that had none.", "In 14 random cases with no spin in the narrower cells, VASP's r²SCAN+rVV10 gave the saddles' heights over their two ends within 0.008 eV of this program's on average (1.0% of their mean size), and 0.04 eV at worst."], "search": "The learned potential PET-MAD relaxed 40 starts, and then 16 changes to the lowest. Another learned potential relaxed the lowest again, with more starts. DFT relaxed 4 of the proposed structures.", "reaction": "Co(solid) + HCl(g) → CoCl* + 0.5 H2(g)", "its_energy_eV": {"covered": {"rev-vdW-DF2": -1.13, "r²SCAN+rVV10": -0.87, "optB88-vdW": -1.35, "RPBE": -0.89, "range": "0.48 eV, 45% of their mean size (0.48 eV without RPBE)", "signs": "agree"}, "clean": {"rev-vdW-DF2": -0.84, "optB88-vdW": -0.91, "RPBE": -0.59}}, "rise_from_the_clean_face_eV": {"rev-vdW-DF2": -0.29, "r²SCAN+rVV10": -0.2, "optB88-vdW": -0.44, "RPBE": -0.3, "range": "0.24 eV, 78% of their mean size (0.24 eV without RPBE)", "signs": "agree"}, "in_rev-vdW-DF2": {"bonded": "Co to 4 Si; Cl to 1 Si", "bonded_on_the_clean_face": "Co to 3 Co and 2 Si; Cl to 1 Co", "bonds_to_the_slab_Å": {"Co1–Si(l)": [2.16, 2.19, 2.27, 2.34], "Cl2–Si(l)": [2.32]}, "own_bonds_Å": {"Co1–Cl2": 2.44}, "bader_charge_e": -1.0, "bader_charges_e": {"Co1": -0.36, "Cl2": -0.63}, "work_function_eV": {"the_layer_alone": 4.55, "with_it": 4.72}, "wavenumbers_cm-1": "106 129 189 203 230 239", "structure_Å": "Co1 0.00 0.00 2.84; Cl2 0.52 -1.97 4.18; Si(l) -2.22 -0.53 3.36; Si(l) 0.26 2.07 2.18; Si(l) 2.01 -0.37 1.85; Si(l) -1.23 -0.26 1.08; Si(l) 0.21 -3.41 2.40"}, "notes": ["The solid metal has r²SCAN+rVV10's own change with spin, which is larger than rev-vdW-DF2's. So no energy against it is given in that method where the surface takes rev-vdW-DF2's.", "Some of the clean face's values are from a cell of another width."], "doubts": ["Some of these results are doubtful; see the notes after them."], "notes_on_the_results": {"doubts": ["CoCl* moves distant atoms of the slab or the layer by up to 0.44 Å, so its energy may include a change of the face itself.", "In rev-vdW-DF2 1 of 4 starts of CoCl* didn't stay as they were. The lowest of those moved an atom of the surface by 1.7 Å, 0.14 eV above the given state.", "CoCl* on the clean face has a moment, but r²SCAN+rVV10 would make the whole slab a magnet. So that method ran without spin, and its energy includes rev-vdW-DF2's change with spin, of -0.07 eV.", "The layer itself may not last. In rev-vdW-DF2 a structure of it in which a copy rose out of contact with the slab lay 0.13 eV lower, and was set aside."]}, "run_times": ["a search for a fragment's layers with the learned potential PET-MAD (160 atoms): 7,965 s on 16 vCPUs (AMD EPYC).", "anneals by molecular dynamics, and relaxations with a learned potential, and not DFT (152 atoms): 107 s on one shared H100.", "relaxations with a learned potential, and not DFT, 2 runs (152 to 154 atoms): 2 to 8 s each on one shared H100.", "rev-vdW-DF2 relaxation of a slab in our DFT code, 9 runs (152 to 154 atoms): 181 to 458 s each on 16 vCPUs (AMD EPYC, Intel Xeon).", "rev-vdW-DF2 single point on a slab in our DFT code, with a search for lower electronic states, 4 runs (152 to 154 atoms): 63 to 2,362 s each on 16 vCPUs (AMD EPYC, Intel Xeon).", "a search for a fragment's poses with the learned potential PET-MAD (154 atoms): 325 s on 16 vCPUs (AMD EPYC).", "r²SCAN+rVV10 single point on a slab in our DFT code, with a search for lower electronic states, 2 runs (152 to 154 atoms): 258 to 321 s each on 16 vCPUs (AMD EPYC).", "optB88-vdW single point on a slab in our DFT code, with a search for lower electronic states, 2 runs (152 to 154 atoms): 87 to 124 s each on 16 vCPUs (AMD EPYC, Intel Xeon).", "RPBE single point on a slab in our DFT code, with a search for lower electronic states, 2 runs (152 to 154 atoms): 51 to 52 s each on 16 vCPUs (AMD EPYC).", "rev-vdW-DF2 force constants of an adsorbate by finite differences in our DFT code (154 atoms): 684 s on 16 vCPUs (Intel Xeon)."]}